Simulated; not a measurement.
{"formula": "LiY2Si2", "space_group": "P4/mbm", "property": "plasma frequency and Fermi velocity", "method": {"name": "r²SCAN", "program": "The DFT code and BoltzTraP2 26.3.1", "known_error": "In our tests on 28 metals, its plasma frequencies missed the measured ones by 13% in the median and were mostly too high, most of all in the magnets Fe and FeSn, at 1.7 and 2.6 times the measured."}, "notes": ["BoltzTraP2 interpolated the bands from 252 irreducible k-points. The sums over the Fermi surface are at 300 K, without spin–orbit coupling. The plasma frequency is Drude's, unscreened. All electrons are taken to have one mean free path λ, which isn't calculated. Correlations that make electrons heavier are left out.", "These are the figures of the magnetic order that is given, and can change much with that order."], "caution": "The crystal's structure or ground state is in some doubt; see the notes after the results.", "values": {"plasma_frequency_eV": 2.57, "rms_fermi_velocity_1e5_m_per_s": 3.11, "resistivity_times_mean_free_path_1e-16_ohm_m2": 26.3, "lowest_plasma_frequency_eV": 2.48, "highest_plasma_frequency_eV": 2.74, "resistivity_times_mean_free_path_along_best_axis_1e-16_ohm_m2": 20.5, "resistivity_times_mean_free_path_along_worst_axis_1e-16_ohm_m2": 30.6, "spin_polarisation_of_current_percent": 8}, "structure": {"cell": {"a": 7.215, "c": 4.147}, "sites": [["Li", "2a", 0, 0, 0], ["Y", "4h", 0.1787, 0.6787, 0.5], ["Si", "4g", 0.3825, 0.8825, 0]], "relaxed_in": "r²SCAN", "starting_structure": "a calculated one from the Materials Project"}, "ground_state": {"method": "r²SCAN", "program": "dft", "energy_above_hull_meV_per_atom": 53, "magnetic_order": "ferromagnetic"}, "notes_on_the_results": {"notes": ["The plasma frequency is 2.48 eV in the ab plane and 2.74 along c, with a root mean square of 2.57.", "The resistivity times λ is 30.6 × 10⁻¹⁶ Ω m² in the ab plane and 20.5 along c, with a harmonic mean of 26.3.", "The mean plasma frequency is 1.89 eV for the majority spin and 1.74 eV for the minority spin, which add in squares. In these sums the two spins have 0.18 and 0.39 states per eV and atom, with root-mean-square velocities of 4.10 and 2.54 × 10⁵ m/s. With one relaxation time, the current's spin polarisation is 8%, in favour of the majority spin.", "The remaining notes are on the crystal's structure and ground state.", "DFT often gives a metal weak moments that the real one lacks, so this one's may not be real."]}, "run_times": {"this_property": ["r²SCAN single point with band energies, 5 runs (10 atoms, 400 k-points, spin-polarised): from 15 s (bands at 48 k-points) to 34 s (bands at 320 k-points) on 16 vCPUs (AMD EPYC), summing to 1.8 min.", "BoltzTraP2, band interpolation and Boltzmann transport, 3 runs (10 atoms): from 5 s (12 bands, 48 irreducible k-points) to 7 s (14 bands, 252 irreducible k-points) on 4 vCPUs (Intel Xeon), summing to 17 s.", "Together these used 30 vCPU-minutes."]}}